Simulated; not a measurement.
{"formula": "V2W3Mo2", "space_group": "C2/m", "property": "relaxed structure and formation energy", "method": {"name": "r²SCAN", "program": "our DFT code", "known_error": "On alloys and other crystals with few anions or none in our tests, it missed measured formation enthalpies by 0.05 eV per atom and volumes by 1.5% on average. Its competing phases and elements may have used any of our builds. Put on one zero, their energies agreed within 0.13 meV per atom in nine of ten, but about one magnetic run in fifty ended in another state."}, "notes": ["A learned potential took the relaxation's first steps, and DFT finished it. No distortion of lower symmetry was looked for, except any that an order of spins or orbitals brings, so the crystal may be unstable against one.", "The values with spin–orbit coupling rest on a further run, with no atom moved. All the others leave it out. In our tests on six compounds, our DFT code and VASP differed by 0.01 eV per atom on average in the coupling's effect on the formation energy.", "The hull is built from a list of measured and predicted phases of these elements, in the same method. Most of those were relaxed by a learned potential and then loosely by DFT, which in a few left the potential's cell as it was.", "In our tests the cohesive energies of 22 transition metals missed by 0.4 eV per atom on average, and a compound carries its elements' errors in proportion.", "The states at the Fermi level are averaged over about 0.1 eV.", "A label such as W1 counts that element's sites, in the structure's order.", "The formation energy is relative to bcc V, bcc W and bcc Mo.", "Our list of phases has no other structure of this formula, so none was compared."], "structure": {"cell": {"a": 9.306, "b": 4.411, "c": 5.156, "beta": 95.67}, "sites": [["V", "4i", 0.2857, 0, 0.1385], ["W", "2a", 0, 0, 0], ["W", "4i", 0.1455, 0, 0.5729], ["Mo", "4i", 0.4281, 0, 0.7153]], "relaxed_in": "r²SCAN", "before_relaxation": {"source": "a calculated one from the Alexandria database", "space_group": "C2/m", "cell": {"a": 9.383, "b": 4.428, "c": 5.183, "beta": 95.64}, "sites": [["V", "4i", 0.2855, 0, 0.1384], ["W", "2a", 0, 0, 0], ["W", "4i", 0.1455, 0, 0.5729], ["Mo", "4i", 0.4282, 0, 0.7153]]}}, "values": {"formation_energy_eV_per_atom": -0.094, "energy_above_hull_meV_per_atom": 15, "cohesive_energy_eV_per_atom": 6.45, "band_gap_eV": 0.0, "states_at_fermi_level_per_eV_per_atom": 0.46, "unenhanced_sommerfeld_coefficient_mJ_per_K2_per_mol_of_atoms": 1.09, "density_g_per_cm3": 13.33, "volume_Å3_per_atom": 15.04, "magnetic_order": "none", "formation_energy_with_spin_orbit_eV_per_atom": -0.083, "band_gap_with_spin_orbit_eV": 0.0, "states_at_fermi_level_with_spin_orbit_per_eV_per_atom": 0.47, "dimensions_of_bonding": 3, "is_polar": false, "nearest_neighbours_Å": {"V–Mo": 2.66, "W–Mo": 2.66, "V–W": 2.68}, "neighbours": {"V": "5 Mo (2 at 2.66 to 2.69 and 3 at 3.11 to 3.13 Å), 2 V at 2.68 Å and 7 W (4 at 2.68 to 2.70 and 3 at 3.07 to 3.10 Å)", "W1": "6 V (2 at 2.68 and 4 at 3.10 Å), 4 W (2 at 2.70 and 2 at 3.13 Å) and 4 Mo at 2.70 Å", "W2": "5 Mo (1 at 2.66, 2 at 2.71 and 2 at 3.13 Å), 5 W (2 at 2.70 to 2.74 and 3 at 3.08 to 3.13 Å) and 4 V (3 at 2.70 and 1 at 3.07 Å)", "Mo": "7 W (5 at 2.66 to 2.71 and 2 at 3.13 Å), 5 V (2 at 2.66 to 2.69 and 3 at 3.11 to 3.13 Å) and 2 Mo at 2.70 and 3.10 Å"}, "lowest_mixture_of_other_formulas": [{"formula": "VW3", "space_group": "Fm-3m", "share_of_atoms": 0.571, "formation_energy_eV_per_atom": -0.092, "structure_is_from": "the Materials Project"}, {"formula": "VMo2", "space_group": "I4/mmm", "share_of_atoms": 0.429, "formation_energy_eV_per_atom": -0.131, "structure_is_from": "Alexandria"}], "energy_above_that_mixture_meV_per_atom": 15}, "notes_on_the_results": {"notes": ["The relaxed crystal is itself among the listed phases, one from Alexandria.", "No lower state came from starting with parallel or opposed spins."]}, "run_times": {"relaxation_and_ground_state": ["The learned potential PET-OMat, first guess at the structure, which DFT may not use (7 atoms): 7 s on 4 vCPUs (Intel Xeon).", "Our DFT code, r²SCAN single point, 6 runs (7 atoms): from 10 s (320 k-points, light settings) to 28 s (320 k-points, spin-polarised, light settings) on 4 vCPUs (AMD EPYC), summing to 1.7 min.", "Our DFT code, r²SCAN single point, 5 runs: from 10 s (7 atoms, 972 k-points) to 16 s (14 atoms, 160 k-points, spin-polarised, light settings) on 16 vCPUs (AMD EPYC), summing to 63 s.", "Our DFT code, r²SCAN relaxation, 2 runs (7 atoms): 10 s (384 k-points, 5 steps) and 22 s (972 k-points, 6 steps) on 16 vCPUs (AMD EPYC).", "Our DFT code, r²SCAN single point with band energies (7 atoms, 486 k-points, bands at 578 k-points): 12 s on 16 vCPUs (AMD EPYC).", "Our DFT code, r²SCAN single point with density of states (7 atoms, 192 k-points, 1,536-point k-mesh for the density of states): 9 s on 16 vCPUs (AMD EPYC).", "Our DFT code, r²SCAN+SOC single point with density of states (7 atoms, 192 k-points, 1,536-point k-mesh for the density of states): 25 s on 16 vCPUs (AMD EPYC).", "Together these used 45 vCPU-minutes."]}}